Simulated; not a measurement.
{"material": "amorphous SiO₂/largely crystalline HfO₂ with an oxide layer of Sc", "family": "dipole layers between amorphous silica and largely crystalline hafnia", "design": {"dopant": "Sc", "codopant": null, "share": 50}, "added_cations_1e14_per_cm2": {"Sc": 7.26}, "method": "Learned potentials made this structure. NEP89 quenched the two films, and PET-MAD relaxed them, and then, with every mass set to 25 u, melted the middle of the stack at 5000 K, held it at 3200 K for 4.5 ps, cooled it to 1400 K in 9 ps and then to 100 K, and relaxed it. r²SCAN at 500 eV (PAW, Γ point, dipole correction) then relaxed it for up to 12 steps, towards 0.12 eV/Å. Atoms tagged 0 stayed where the potentials put them, and those tagged 2 moved as one body. The undoped stacks' and crystalline oxides' values were calculated beforehand in the DFT code, with the same PAW files. A threshold shift is the vacuum step of a blank, which is the same stack with a layer of HfO₂, less this stack's.", "check_against_measurements": "This method missed its check: for six elements, differences between mean shifts were 0.32 V off, where 0.25 was allowed and predicting no change gives 0.44. That supports a large change's direction, and not its size. The other quantities are unchecked. Measured with Sc alone, in other stacks: −0.05 V for a whole film of its oxide, with fixed charge taken out (Adachi et al., ECS Transactions 11(4), 157, 2007).", "limits": "There is no silicon channel, gate metal or fixed charge, and the layer was put at the interface by hand. The potentials have no explicit long-range electrostatics. PET-MAD's energies favour large dipoles more than r²SCAN's do, so it probably exaggerates differences between layers. The slab's free faces can set its gap. The melt's height is fixed by an assumed volume for each oxide, which the added thickness mostly repeats.", "note": "This is one small glass. Its step scatters from glass to glass by 0.6 to 1.2 V, depending on the layer, so only the mean of many is a prediction. A state's shares are as the DFT code divides it among the atoms, and another division would give other shares.", "zero_of_the_shifts": "The blank only adds HfO₂ to HfO₂, which should shift nothing, yet its vacuum step lies 0.26 ± 0.05 V from that of the stack with no layer, for an unknown cause. So the zero of these shifts is unsure by about that much, and those from the blank were mostly more negative than the measured ones. This layer's mean shift is negative from the blank and positive from the stack with no layer, so the calculation doesn't show which way it moves a threshold.", "threshold_shift_of_all_cells_V": {"mean": -0.062, "standard_error": 0.065, "cells": 127, "mean_from_the_stack_with_no_layer": 0.209}, "r2SCAN": {"vacuum_step_hafnia_less_silica_eV": -0.498, "slab_gap_eV": 4.098, "highest_filled_state_shares": {"O": 0.95, "Si": 0.0, "Hf": 0.05, "Sc": 0.0}, "lowest_empty_state_shares": {"O": 0.34, "Si": 0.03, "Hf": 0.26, "Sc": 0.37}, "threshold_shift_V": -0.468, "largest_force_left_eV_per_angstrom": 0.043, "dopants": {"Sc": {"effective_coordination_number": 4.67, "oxygen_bond_angstrom": 2.066, "share_of_its_oxygens_on_Si": 0.36, "share_of_its_oxygens_on_Hf": 0.73}}, "Si_O_Si_bridges": 42, "oxygens_on_one_Si": 12, "O_O_bonds": 0}, "HSE06_on_that_structure": {"vacuum_step_hafnia_less_silica_eV": -0.563, "slab_gap_eV": 5.299}, "structure_from_the_learned_potentials": {"cell_angstrom": [10.5, 10.5, 28.0], "elements": "O Si Si Si O O O Si O O O O O O O Si O O Si Si O O Si O O Si O O Si O Si O Si O Si O O O Si O O O O O Si Si O O O Si O O O O Si O O Si O O O O O Si O Si O Si Si Si O O O O Hf O O O Hf Hf O Hf O Hf Hf O O Hf O O O O Hf O O O O Hf Hf O O O Hf O O Hf O O O O Hf O Hf Hf O O Hf Hf Hf O O O O O O O O O Hf O O Hf Hf Hf Hf O O O O Hf O O O O O O O O Sc O Sc O Sc O O Sc Sc O O Sc O O Sc Sc", "tags": "00010101100101010011101101110001011110000001000010010101011110101100010112121211111222221212111212222222112122211212121121221211112122121122211111111111111111111111", "positions_angstrom": [[7.743, 0.365, 5.367], [9.655, 6.299, 7.986], [7.18, 1.645, 6.242], [8.718, 7.239, 10.845], [1.966, 5.513, 5.569], [2.662, 4.077, 9.432], [10.245, 7.582, 7.201], [2.401, 8.794, 10.025], [3.441, 9.741, 10.858], [6.762, 8.245, 5.172], [7.498, 1.3, 7.82], [9.956, 0.387, 10.307], [8.402, 5.485, 7.335], [5.795, 10.428, 11.786], [0.429, 5.288, 7.907], [9.938, 4.853, 12.163], [3.124, 0.401, 6.593], [3.268, 7.054, 7.331], [10.291, 9.729, 11.4], [1.798, 3.814, 10.749], [7.142, 7.157, 10.531], [9.973, 4.476, 5.615], [6.343, 5.755, 10.506], [8.234, 0.55, 12.485], [5.882, 6.712, 7.16], [2.892, 7.414, 14.476], [0.171, 10.341, 12.83], [7.384, 10.144, 9.892], [1.796, 0.036, 7.463], [5.55, 1.588, 6.043], [4.544, 6.226, 7.918], [0.963, 8.877, 10.737], [3.195, 3.532, 8.01], [9.45, 6.814, 9.487], [8.2, 3.197, 10.51], [0.163, 4.824, 13.621], [7.368, 4.545, 10.092], [1.057, 1.199, 8.358], [6.973, 10.341, 8.369], [4.412, 6.795, 5.033], [4.245, 4.676, 7.536], [9.366, 8.758, 5.181], [4.045, 2.17, 8.118], [2.784, 4.173, 11.976], [7.913, 9.271, 5.762], [8.308, 4.665, 5.938], [7.144, 5.593, 5.134], [2.264, 9.379, 8.509], [0.534, 4.83, 10.969], [2.872, 6.86, 5.754], [5.365, 10.351, 8.011], [5.033, 6.038, 9.528], [7.734, 9.245, 7.41], [2.824, 7.259, 10.188], [6.051, 6.814, 5.548], [9.406, 2.756, 9.471], [7.751, 3.126, 5.912], [7.177, 0.52, 11.281], [8.364, 2.734, 15.377], [3.945, 10.327, 13.419], [0.747, 5.868, 17.522], [1.903, 3.441, 6.998], [9.063, 8.656, 11.515], [0.908, 4.65, 6.475], [9.015, 6.149, 12.02], [4.491, 9.552, 12.09], [0.64, 10.018, 6.492], [0.274, 8.526, 6.001], [4.538, 0.976, 7.161], [0.145, 1.662, 9.625], [1.712, 7.989, 5.363], [9.0, 3.496, 11.97], [6.412, 0.265, 15.176], [1.966, 5.809, 21.146], [9.782, 2.341, 18.842], [9.939, 2.314, 20.939], [8.621, 7.532, 18.559], [1.967, 9.31, 21.149], [4.947, 2.428, 18.649], [4.971, 5.786, 18.854], [8.594, 0.77, 18.298], [7.391, 4.211, 16.381], [9.336, 0.375, 15.104], [3.432, 9.308, 22.546], [6.097, 0.565, 21.444], [7.212, 2.316, 21.147], [4.684, 5.814, 20.962], [6.097, 7.563, 21.444], [1.696, 4.352, 15.694], [4.727, 0.562, 22.919], [3.696, 4.428, 18.169], [7.543, 4.065, 22.963], [9.653, 9.389, 18.642], [2.756, 0.076, 15.707], [3.098, 2.049, 17.908], [7.209, 9.315, 21.149], [10.016, 7.616, 14.687], [3.432, 2.308, 22.546], [8.689, 2.313, 22.527], [9.981, 7.564, 22.894], [7.541, 0.566, 22.962], [9.938, 5.813, 20.939], [3.431, 5.808, 22.544], [4.684, 9.314, 20.963], [0.595, 7.719, 19.333], [0.109, 5.964, 15.493], [2.284, 7.558, 22.962], [5.607, 9.026, 17.119], [2.284, 4.059, 22.962], [4.728, 7.56, 22.919], [0.852, 0.559, 21.427], [5.652, 5.547, 11.972], [1.825, 7.789, 17.778], [0.852, 4.058, 21.424], [5.524, 0.557, 19.229], [2.284, 0.558, 22.967], [5.677, 6.549, 13.972], [8.689, 5.812, 22.526], [1.872, 3.822, 17.629], [0.679, 3.98, 19.306], [9.983, 4.06, 22.895], [3.412, 6.039, 13.694], [9.98, 0.563, 22.895], [4.728, 4.062, 22.92], [6.274, 5.822, 17.324], [4.685, 2.315, 20.963], [2.872, 9.589, 18.262], [1.17, 2.017, 13.816], [4.681, 9.184, 18.875], [6.013, 7.614, 19.3], [1.967, 2.307, 21.148], [7.143, 7.68, 17.135], [0.852, 7.56, 21.424], [8.688, 9.313, 22.527], [7.778, 0.98, 16.333], [7.211, 5.814, 21.147], [0.518, 9.303, 17.226], [5.924, 4.038, 19.409], [7.542, 7.563, 22.961], [6.097, 4.064, 21.445], [9.937, 9.313, 20.939], [4.378, 7.863, 15.032], [0.51, 0.527, 19.296], [6.325, 2.505, 17.143], [8.821, 5.72, 16.349], [2.13, 8.437, 13.542], [1.977, 7.098, 15.784], [8.663, 3.941, 18.285], [9.584, 1.592, 13.641], [7.056, 7.677, 14.913], [9.656, 5.739, 18.779], [1.197, 2.314, 10.695], [1.972, 10.456, 13.88], [4.808, 7.961, 12.323], [6.278, 4.926, 14.826], [3.687, 6.232, 11.579], [4.688, 9.906, 15.367], [0.536, 2.276, 17.278], [3.569, 7.229, 18.572], [1.746, 0.556, 17.438], [7.088, 2.071, 10.747], [8.34, 9.281, 16.717], [1.978, 3.754, 13.869], [8.706, 8.99, 14.653]]}, "structure_after_r2SCAN": {"cell_angstrom": [10.5, 10.5, 28.0], "elements": "O Si Si Si O O O Si O O O O O O O Si O O Si Si O O Si O O Si O O Si O Si O Si O Si O O O Si O O O O O Si Si O O O Si O O O O Si O O Si O O O O O Si O Si O Si Si Si O O O O Hf O O O Hf Hf O Hf O Hf Hf O O Hf O O O O Hf O O O O Hf Hf O O O Hf O O Hf O O O O Hf O Hf Hf O O Hf Hf Hf O O O O O O O O O Hf O O Hf Hf Hf Hf O O O O Hf O O O O O O O O Sc O Sc O Sc O O Sc Sc O O Sc O O Sc Sc", "tags": "00010101100101010011101101110001011110000001000010010101011110101100010112121211111222221212111212222222112122211212121121221211112122121122211111111111111111111111", "positions_angstrom": [[7.743, 0.365, 5.367], [9.655, 6.299, 7.986], [7.18, 1.645, 6.242], [8.648, 7.233, 10.816], [1.966, 5.513, 5.569], [2.642, 4.068, 9.422], [10.245, 7.582, 7.201], [2.308, 8.774, 10.018], [3.309, 9.734, 10.867], [6.762, 8.245, 5.172], [7.498, 1.3, 7.82], [9.876, 0.394, 10.256], [8.402, 5.485, 7.335], [5.657, 10.472, 11.705], [0.429, 5.288, 7.907], [9.865, 4.828, 12.083], [3.124, 0.401, 6.593], [3.268, 7.054, 7.331], [10.187, 9.723, 11.345], [1.733, 3.812, 10.712], [7.078, 7.145, 10.491], [9.973, 4.476, 5.615], [6.283, 5.743, 10.491], [8.107, 0.589, 12.448], [5.882, 6.712, 7.16], [2.76, 7.379, 14.421], [0.049, 10.324, 12.775], [7.333, 10.126, 9.894], [1.796, 0.036, 7.463], [5.55, 1.588, 6.043], [4.544, 6.226, 7.918], [0.845, 8.859, 10.669], [3.195, 3.532, 8.01], [9.41, 6.815, 9.473], [8.127, 3.185, 10.429], [0.079, 4.761, 13.536], [7.295, 4.542, 10.024], [1.057, 1.199, 8.358], [6.973, 10.341, 8.369], [4.412, 6.795, 5.033], [4.245, 4.676, 7.536], [9.366, 8.758, 5.181], [4.045, 2.17, 8.118], [2.692, 4.162, 11.951], [7.913, 9.271, 5.762], [8.308, 4.665, 5.938], [7.144, 5.593, 5.134], [2.264, 9.379, 8.509], [0.466, 4.832, 10.894], [2.872, 6.86, 5.754], [5.365, 10.351, 8.011], [4.976, 6.055, 9.522], [7.734, 9.245, 7.41], [2.731, 7.239, 10.168], [6.051, 6.814, 5.548], [9.35, 2.755, 9.399], [7.751, 3.126, 5.912], [7.066, 0.543, 11.247], [8.168, 2.647, 15.286], [3.831, 10.306, 13.383], [0.557, 5.804, 17.435], [1.903, 3.441, 6.998], [8.961, 8.656, 11.474], [0.908, 4.65, 6.475], [8.944, 6.133, 11.977], [4.398, 9.548, 12.058], [0.64, 10.018, 6.492], [0.274, 8.526, 6.001], [4.538, 0.976, 7.161], [0.088, 1.661, 9.589], [1.712, 7.989, 5.363], [8.917, 3.489, 11.88], [6.276, 0.15, 15.058], [1.69, 5.755, 21.056], [9.558, 2.277, 18.756], [9.664, 2.26, 20.85], [8.404, 7.438, 18.464], [1.691, 9.256, 21.059], [4.714, 2.371, 18.567], [4.744, 5.722, 18.755], [8.364, 0.721, 18.225], [7.204, 4.133, 16.312], [9.173, 0.296, 15.084], [3.157, 9.254, 22.457], [5.821, 0.511, 21.355], [6.937, 2.262, 21.058], [4.409, 5.76, 20.873], [5.821, 7.509, 21.355], [1.568, 4.294, 15.626], [4.452, 0.508, 22.83], [3.498, 4.367, 18.034], [7.267, 4.011, 22.874], [9.43, 9.321, 18.552], [2.564, 0.039, 15.631], [2.858, 1.993, 17.846], [6.934, 9.261, 21.06], [9.856, 7.539, 14.645], [3.157, 2.254, 22.457], [8.414, 2.26, 22.438], [9.706, 7.51, 22.804], [7.266, 0.512, 22.872], [9.662, 5.759, 20.85], [3.156, 5.754, 22.455], [4.409, 9.26, 20.874], [0.358, 7.658, 19.237], [-0.032, 5.873, 15.399], [2.009, 7.504, 22.873], [5.38, 9.057, 17.071], [2.009, 4.005, 22.873], [4.452, 7.506, 22.83], [0.577, 0.505, 21.338], [5.591, 5.532, 11.946], [1.604, 7.732, 17.695], [0.577, 4.004, 21.335], [5.274, 0.509, 19.161], [2.009, 0.504, 22.878], [5.544, 6.497, 13.948], [8.414, 5.758, 22.437], [1.657, 3.765, 17.553], [0.438, 3.932, 19.218], [9.707, 4.006, 22.806], [3.312, 6.019, 13.638], [9.704, 0.509, 22.805], [4.452, 4.008, 22.831], [6.097, 5.77, 17.252], [4.41, 2.261, 20.874], [2.624, 9.535, 18.167], [1.03, 1.973, 13.784], [4.414, 9.142, 18.806], [5.78, 7.574, 19.189], [1.692, 2.253, 21.059], [6.866, 7.667, 17.14], [0.576, 7.506, 21.335], [8.413, 9.259, 22.438], [7.561, 0.921, 16.265], [6.936, 5.76, 21.058], [0.287, 9.235, 17.13], [5.679, 3.982, 19.321], [7.267, 7.509, 22.872], [5.821, 4.01, 21.356], [9.662, 9.259, 20.85], [4.234, 7.835, 14.998], [0.27, 0.469, 19.199], [6.106, 2.411, 17.056], [8.706, 5.499, 16.199], [2.013, 8.39, 13.462], [1.831, 7.042, 15.709], [8.419, 3.868, 18.226], [9.434, 1.56, 13.667], [6.902, 7.597, 14.929], [9.444, 5.658, 18.69], [1.122, 2.318, 10.67], [1.841, 10.415, 13.797], [4.733, 7.961, 12.279], [6.064, 4.849, 14.78], [3.607, 6.221, 11.546], [4.515, 9.877, 15.323], [0.31, 2.235, 17.18], [3.34, 7.182, 18.512], [1.507, 0.505, 17.34], [6.999, 2.072, 10.647], [8.114, 9.23, 16.714], [1.89, 3.673, 13.826], [8.543, 8.91, 14.686]]}, "run_times": ["melt and quench of 2 cells with the learned potential PET-MAD, 64 runs (164 atoms): 3,988 to 5,623 s each on 4 vCPUs (AMD EPYC).", "r²SCAN relaxation, 127 runs (164 atoms): 100 to 1,087 s each on 16 vCPUs (AMD EPYC, Intel Xeon).", "HSE06 single point, 4 runs (164 atoms): 388 to 533 s each on 16 vCPUs (AMD EPYC)."]}